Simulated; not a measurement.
{"formula": "Tl2ReF7", "space_group": "C2/c", "property": "refractive index and optical absorption", "method": {"name": "r²SCAN by independent particles, moved to HSE06's gap, without excitons, local fields, phonons or spin–orbit coupling", "program": "dft", "known_error": "We have no test on magnets, and in our tests on 54 other crystals with direct gaps over 1.2 eV, it missed the refractive index measured below the gap by 3% on average."}, "notes": ["In a magnet one shift for all transitions is crude, and those within an ion's own shell, which colour many such crystals, are missing. With Tl, spin–orbit coupling could lower the edge by anything from almost nothing to about 1.2 eV, and no value from this spectrum is corrected for that. If p, d or f levels of Tl and Re form a band edge, spin–orbit coupling mixes them, which can brighten a weak or forbidden transition, though not one that parity forbids, and can shrink the spread between polarisations.", "Spin–orbit coupling, which is left out, may change the gap and this spectrum.", "The onsets share the error of HSE06's gap. In our one test on a magnet of a 4d or 5d metal HSE06's gap was about 2 eV wider than the measured one, and in 44 magnetic insulators of 3d metals it missed by 0.7 eV on average.", "Coordinates of k are in the reciprocal axes of the conventional cell.", "The remaining notes are on the crystal's structure and ground state.", "With spin–orbit coupling a gap in r²SCAN is usually too narrow, so it needn't be nearer the real one than the gap without.", "The magnetic orders were compared without spin–orbit coupling, which is strong on Re, and can change which is lowest.", "r²SCAN can choose the wrong magnetic order, or give one to a crystal that really has none."], "caution": "The crystal's structure or ground state is in some doubt; see the notes after the results.", "values": {"refractive_index_at_long_wavelengths": 1.76, "electronic_permittivity": 3.11, "refractive_index_at_589_nm": 1.79, "refractive_index_at_589_nm_by_polarisation": {"at 13° from a": 1.76, "along b": 1.8, "at 32° from c": 1.82}, "birefringence_at_long_wavelengths": 0.049, "birefringence_at_589_nm": 0.054, "abbe_number": 38, "onset_of_direct_absorption_at_1_per_μm_eV": 4.13, "onset_above_band_gap_eV": 0.75, "onset_of_direct_absorption_at_10_per_μm_eV": 5.58, "direct_absorption_at_589_nm_per_μm": 0, "efficiency_of_an_ideal_solar_cell_0.5_μm_thick_by_direct_absorption_percent": 0.0}, "structure": {"cell": {"a": 14.302, "b": 6.365, "c": 10.134, "beta": 134.69}, "sites": [["Tl", "8f", 0.1613, 0.1939, 0.2428], ["Re", "4e", 0, 0.711, 0.25], ["F", "4e", 0, 0.4048, 0.25], ["F", "8f", 0.079, 0.0386, 0.9097], ["F", "8f", 0.0882, 0.3006, 0.6669], ["F", "8f", 0.1628, 0.378, 0.9931]], "relaxed_in": "r²SCAN", "starting_structure": "a calculated one from the Alexandria database"}, "ground_state": {"method": "r²SCAN", "program": "dft", "energy_above_hull_meV_per_atom": 3, "magnetic_order": "ferromagnetic", "kind_of_order_is_decided_in_this_method": false}, "notes_on_the_results": {"notes": ["Every transition is moved up by 1.41 eV, which makes the least direct gap 4.01 eV, as in HSE06. The band gap in HSE06 is 3.38 eV, and without a phonon or the flip of a spin nothing is absorbed between the two.", "The transition across r²SCAN's least direct gap, at a point near k = (0.55, 0.01, −0.15), is forbidden or nearly so: its Kane energy 2|p|²/m is under 0.01 eV. No transition at that point up to 3.0 eV higher has a mean Kane energy of 1 eV.", "Some polarisation reaches 1 per μm at 4.03 eV, and at 4.25 eV all of them do, a spread of 0.23 eV. The first polarisation lies at 24° from c and the last at 15° from a, 84° apart.", "Up to 11 eV, the mean ε₂, smoothed by 0.1 eV, has peaks of 0.18 at 4.6 eV, 1.2 at 5.8 eV, 5.0 at 7.9 eV and 4.4 at 10.0 eV.", "The remaining notes are on the crystal's structure and ground state.", "The magnetic order is undecided, since the lowest states are too close to rank with confidence.", "The gap depends on the order: in r²SCAN and on the same k-points, another state, with opposed spins and no net moment, has a gap that is 0.08 eV wider.", "Without a U, the gap in r²SCAN of a compound with moments on an open d shell can be several times too narrow."]}, "run_times": {"this_property": ["HSE06 single point with band energies (20 atoms, 24 k-points, bands at 4 k-points, spin-polarised): 80 s on 16 vCPUs (Intel Xeon).", "r²SCAN single point with independent-particle optics (20 atoms, 144 k-points, 169 bands, k·p interpolation between the k-points, spin-polarised): 1.7 min on 16 vCPUs (Intel Xeon).", "r²SCAN single point with independent-particle optics (20 atoms, 144 k-points, 1 k-point for the optics, 44 empty bands, spin-polarised): 48 s on 16 vCPUs (Intel Xeon).", "Together these used 61 vCPU-minutes."]}}